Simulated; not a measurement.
{"formula": "YScCu2", "space_group": "P4/mmm", "property": "orbital make-up of the electronic states", "method": {"name": "r²SCAN, with Löwdin's projections of the states", "program": "our DFT code", "known_error": "In our tests on 61 crystals, our DFT code and VASP agreed within 0.05 eV on a centre and 1 point on a share nine times in ten, but another choice of orbitals often changes a share by 10 to 60% of itself, and typically moves a centre by 0.1 eV, or by 0.3 for an early metal's d and 0.7 for a metal's p."}, "notes": ["Our DFT code projects the states on free atoms' orbitals, made orthogonal by Löwdin's method, and our own script averages over energy, so counts and shares are approximate.", "A shell's centre is the mean energy of the middle 80% of its filled states, over all its element's atoms, and its marks are the means around their 10% and 90% points. Its count includes its share of the bonds, so a formally empty shell has one too.", "Energies are from the Fermi level, and states are counted down to −12 eV, or −17 for Y 4d and Sc 3d. A shell may have gaps between its marks, so its centre is a mean and needn't be a level. Weight in a distant band can pull a mark far out, and the centre too.", "Densities of states are of both spins, and are converged to about 5%, except beside narrow peaks and in dips. Those at the Fermi level are averaged over about 0.1 eV, so beside a steep edge they take in its tail.", "The rest of the states lies in shells that aren't named, such as most elements' outer s, or in no orbital, as between the atoms. Most metals' empty p shells aren't projected on, so their neighbours' counts and shares take in part of that weight.", "The d shells of Y and Sc are wide enough to take in part of the neighbours' states, so their weight in the filled states and at the Fermi level can be too high."], "caution": "The crystal's structure or ground state is in some doubt; see the notes after the results.", "structure": {"cell": {"a": 3.344, "c": 6.717}, "sites": [["Y", "1a", 0, 0, 0], ["Sc", "1b", 0, 0, 0.5], ["Cu", "2h", 0.5, 0.5, 0.2832]], "relaxed_in": "r²SCAN", "starting_structure": "a calculated one from the Alexandria database"}, "values": {"filled_shells": {"Y 4d": {"electrons_per_atom": 2.3, "centre_eV": -1.93, "lower_mark_eV": -4.1, "upper_mark_eV": -0.3}, "Sc 3d": {"electrons_per_atom": 1.9, "centre_eV": -1.88, "lower_mark_eV": -4.0, "upper_mark_eV": -0.2}, "Cu 3d": {"electrons_per_atom": 9.7, "centre_eV": -3.25, "lower_mark_eV": -3.7, "upper_mark_eV": -2.7}}, "states_at_the_fermi_level_per_eV_per_atom": 0.6, "mean_states_per_eV_per_atom_in_ranges_from_the_fermi_level": {"−1.5 to 0 eV": 0.59, "−0.3 to 0 eV": 0.64, "0 to 0.3 eV": 0.56, "0 to 1.5 eV": 0.74}, "shares_at_the_fermi_level_percent": {"Sc 3d": 34, "Y 4d": 31, "Cu 3d": 8, "the rest": 28}, "states_at_the_fermi_level_per_eV_per_atom_of_its_element": {"Y 4d": 0.73, "Sc 3d": 0.81, "Cu 3d": 0.09}}, "ground_state": {"method": "r²SCAN", "program": "our DFT code", "energy_above_hull_meV_per_atom": 18, "magnetic_order": "none"}, "notes_on_the_results": {"notes": ["Within 1.5 eV of the Fermi level the density of states, per eV and atom and averaged over about 0.1 eV, is highest (1.48) at +0.65 eV. It stays above half of that from +0.33 to +0.97 eV. Within 1.5 eV of the Fermi level it is lowest (0.089) at +1.20 eV.", "The remaining notes are on the crystal's structure and ground state.", "Learned potentials relaxed some other structures of this formula and put them higher, and DFT didn't calculate them, so one may still be lower."]}, "run_times": {"this_property": ["Our DFT code, r²SCAN single point with density of states (4 atoms, 726 k-points, 4,000-point k-mesh for the density of states): 26 s on 4 vCPUs (AMD EPYC)."]}}